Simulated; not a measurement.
{"formula": "La2CrO2Se2", "space_group": "P-1", "property": "magnetic ordering temperature, exchange couplings and magnons", "method": {"name": "r²SCAN fit to collinear orders' energies, with a classical Monte Carlo", "program": "The DFT code and UppASD 6.0.2", "known_error": "On insulators in our tests, it came within a quarter of the measured ordering temperature for 8 of 17, and was mostly too high."}, "notes": ["These values belong to the calculated collinear order, which may well not be the real one, and another order would have others.", "The couplings are from the energies of collinear orders, with the relaxed crystal held. 17 runs were made, in cells of up to 28 atoms. The k-meshes have 36 to 80 points.", "The Curie–Weiss temperature is much rougher than an ordering temperature, and can have the wrong sign where couplings compete.", "With the same couplings, quantum spins S would have mean-field and Curie–Weiss temperatures (S + 1)/S times as large as these classical ones.", "For Cr, Mn, Fe and Ni, r²SCAN's couplings are about 1.2 to 2.2 times too strong (judging by Alaei et al., arXiv:2504.15764). Classical spins order too low, which partly hides that in the temperature.", "The remaining notes are on the crystal's structure and ground state.", "r²SCAN can choose the wrong magnetic order, or give one to a crystal that really has none.", "r²SCAN puts the magnetic metals Cr, Fe and Co too low in energy beside many of their compounds, so this crystal's energy above the hull may be too high."], "caution": "Some of these results are doubtful; see the notes after them.", "structure": {"cell": {"a": 3.992, "b": 6.1, "c": 6.68, "alpha": 68.43, "beta": 74.63, "gamma": 71.09}, "sites": [["La", "2i", 0.2061, 0.3548, 0.2552], ["Cr", "1a", 0, 0, 0], ["O", "2i", 0.1905, 0.691, 0.9206], ["Se", "2i", 0.4042, 0.7988, 0.3146]], "relaxed_in": "r²SCAN", "starting_structure": "a calculated one from the Open Quantum Materials Database"}, "values": {"neel_temperature_K": null}, "ground_state": {"method": "r²SCAN", "program": "dft", "energy_above_hull_meV_per_atom": 7, "magnetic_order": "antiferromagnetic"}, "notes_on_the_results": {"notes": ["The fit is too poor for any of the figures below to be given as a value. Such a misfit comes from couplings of more than two spins, from orbitals that are filled differently in different orders, or from longer couplings than could be fitted.", "They are fitted to E = −Σ J e·e over pairs of unit vectors, so a positive J favours parallel spins. There are 7 couplings, out to 8.0 Å, which take in those of longer bonds. Of the couplings, 6 are too small to tell from none, and taken as none. The fit misses the energies by 0.40 meV per spin, where those energies span 6.7 meV per spin. The spins are Cr 4.0 μB, by the orders' net moments.", "The chief couplings in meV, each with the first atom's number of such neighbours and how their spins lie: Cr–Cr −2.89 (2 at 3.99 Å, opposed).", "All of one atom's couplings add up to: Cr +5.79 meV. In such a sum each counts as positive where it favours this order. In the model, parallel spins lie 5.8 meV per spin above this order, with the structure held.", "In the model this order is stable against every small turn, so no spiral, canting or other order lies lower.", "In a classical Monte Carlo (UppASD) it orders at 0.79 K, against 22 K in mean field. Its couplings of over a twentieth of the strongest join the spins only into chains. The Monte Carlo's figure then rests on what little holds the order together, and on the shape of the sample that was simulated, so it isn't given as a value. Whether and where the real crystal orders would also depend on quantum fluctuations and on the anisotropy, which is left out. The Curie–Weiss temperature is −22 K for these classical spins.", "Magnons, by UppASD's linear spin-wave theory without anisotropy: their band is 2.9 meV wide, and long waves travel at 1.8 km/s in the fastest direction. The long waves' speed in the slowest direction couldn't be settled.", "The remaining notes are on the crystal's structure and ground state.", "The crystal's relaxation began in space group C2/m with 7 atoms in the primitive cell, and didn't keep that symmetry.", "The pattern of the opposed spins is in doubt, since the order that was lowest in rougher runs seems to lack a change of structure by which the ground state gained.", "Without a U, the gap in r²SCAN of a compound with moments on an open d shell can be several times too narrow."]}, "run_times": {"this_property": ["r²SCAN single point, 17 runs (spin-polarised): from 12 s (14 atoms, 80 k-points) to 47 s (28 atoms, 40 k-points) on 16 vCPUs (AMD EPYC), summing to 6.5 min.", "UppASD, classical Heisenberg Monte Carlo temperature scan with the model's ground state and spin waves (2 spins and 2 couplings per cell, supercells of some thousands of spins): 27 s on 16 vCPUs (AMD EPYC).", "Together these used 1.9 vCPU-hours."]}}